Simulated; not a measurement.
{"formula": "Sc5ZrN4", "space_group": "C2/m", "property": "optical response and colour of a metal", "method": {"name": "r²SCAN", "program": "dft", "known_error": "In our tests on 21 metals, its reflectance near 633 nm missed the measured one by 4 percentage points in the median, but by 19 to 28 in copper, TiN and AuAl₂, and in an earlier test by 38 in VN."}, "notes": ["The spectrum is that of independent particles, without local fields or spin–orbit coupling. The free electrons' damping isn't calculated, but taken as 0.1 eV. The transitions between bands are smeared by 0.1 eV, and their lifetimes, which would smooth peaks and dips, are left out.", "A reflectance is a flat surface's at normal incidence, and the colour is that of its mirror reflection in daylight. They and ε are means over polarisations. The film is free-standing and has that mean ε, and the sunlight is AM1.5G. The sphere is far smaller than the wavelength, and a value for a range is a mean over photon energy.", "The lowest plasmon is taken as the first energy at which ε₁ rises through zero with an ε₂ under 2, or under 5 if that zero is sharp. The strongest peak of energy loss can lie far higher. Over 8 eV ε₁ often grazes zero, so the plasmon can be many eV wide, and another zero could have counted. Its energy hasn't been tested against measurement."], "values": {"unscreened_plasma_energy_of_free_electrons_eV": 2.71, "least_unscreened_plasma_energy_over_polarisations_eV": 1.82, "polarisation_of_plasmon_and_onset": "in the direction in which the crystal conducts best", "lowest_plasmon_eV": 13.33, "interband_onset_eV": null, "reflectance_percent": {"450 nm": 27, "550 nm": 45, "633 nm": 50, "650 nm": 51}, "permittivity_at_633_nm": {"ε1": -1.6, "ε2": 11}, "interband_ε2": {"0.5 eV": 43, "0.75 eV": 32, "1 eV": 23, "1.25 eV": 17, "1.5 eV": 15, "2 eV": 10, "3 eV": 5.2, "5 eV": 6.1}, "plasmonic_quality_−ε1/ε2_at_633_nm": 0.15, "colour_CIELAB": {"L*": 72, "a*": -1, "b*": 20, "C*": 20}, "sunlight_absorbed_by_an_opaque_piece_percent": 50, "daylight_through_a_10_nm_film_percent": 45, "width_of_hyperbolic_range_eV": 0.0, "absorption_of_a_small_sphere_in_water_um2_per_um3": {"400 to 700 nm": 28, "700 to 1350 nm": 8.4}, "mean_interband_ε2_from_800_to_2500_nm": 25}, "structure": {"cell": {"a": 13.951, "b": 3.214, "c": 6.481, "beta": 103.47}, "sites": [["Sc", "2a", 0, 0, 0], ["Sc", "4i", 0.3332, 0, 0.6497], ["Sc", "4i", 0.3372, 0, 0.1848], ["Zr", "2c", 0, 0, 0.5], ["N", "4i", 0.1686, 0, 0.5874], ["N", "4i", 0.4996, 0, 0.2467]], "relaxed_in": "r²SCAN", "starting_structure": "a calculated one from the Alexandria database"}, "ground_state": {"method": "r²SCAN", "program": "dft", "energy_above_hull_meV_per_atom": 58, "magnetic_order": "none"}, "notes_on_the_results": {"notes": ["The free electrons' plasma energy is 2.71 eV (3.7 along b, 2.3 at 19° from a and 1.8 at 32° from c). The plasmon is given for light polarised in the direction in which the crystal conducts best. That polarisation's ε₁ first rises through zero at 2.50 eV, but with an ε₂ of 3.9 that is too damped to count as a plasmon. With such a loss a zero counts only if its width is under a fifth of its energy, and this one's width is 1.10 eV. The lowest zero that is sharp, or has little loss, is the plasmon at 13.33 eV.", "Up to 8 eV, the mean ε₂ of the transitions between bands has a local peak of 6.9 at 5.5 eV. For light polarised in the direction in which the crystal conducts best, the ε₂ of the transitions between bands is already over 1 at 0.3 eV, the lowest energy that is looked at, so no onset is given. A clear window, in which it stays under 1 just above the plasmon, is looked for only where the plasmon lies under 5 eV.", "At 633 nm, by axis, ε is −4.0 + 5.7i along b, −2.8 + 13i at 32° from c and 1.8 + 15i at 45° from a. Depending on the polarisation, the reflectance runs from 47 to 53%, a contrast of 6 points.", "Between 0.5 and 5 eV, a small sphere of it in water absorbs with its most prominent peak at 2.54 eV, where its cross-section for each volume is 35 μm² per μm³ and ε is −0.45 + 5.5i for the polarisation that absorbs most. The sphere's plasmon needs ε₁ near −3.5 and a small ε₂.", "From 0.3 eV, the lowest energy that is looked at, to 2.20 eV, ε₁ is negative for one polarisation and positive for another, and that is the widest of several such stretches. But to count as hyperbolic it has to be larger in size than ε₂ in both, and no such range is 0.05 eV wide. Within that stretch it comes nearest at 0.36 eV, where ε is −146 + 101i along b and 30 + 48i perpendicular to the bc plane."]}, "run_times": {"this_property": ["r²SCAN single point with independent-particle optics (10 atoms, 450 k-points, 74 empty bands): 7.1 min on 16 vCPUs (AMD EPYC)."]}}